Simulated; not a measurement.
{"formula": "NaBS2", "space_group": "R-3c", "property": "point defect", "of": {"defect": "Be on B's site"}, "method": {"name": "HSE06 supercell at one k-point, with the atoms held where r²SCAN left them after a search in PBEsol, and corrected for its size", "program": "VASP 6.6.1, with our DFT code for the band gap and the permittivities, and pydefect 0.10.1 for the correction", "known_error": "Only two deep acceptors' levels were checked, which were 0.06 and 0.13 eV deeper than measured; it binds localised holes less deeply than our study in r²SCAN, by up to 2 eV in the widest gaps."}, "notes": ["Charges from +1 to −1 were calculated, in a supercell of 48 atoms whose images lie 10.0 Å apart. There, at one mean-value k-point, away from Γ, VASP relaxed ten defect structures with PBEsol, and then, with r²SCAN, the best at each charge that the defect held. A relaxation stops, often at its first step in the second functional, once it is predicted to gain under 4 meV more in the first or 8 meV in the second, and that gain is counted. One that runs out of steps may have up to 50 meV left. The size correction (after Kumagai and Oba) uses a static permittivity of 7.4 to 9.5 by axis.", "This Be has no valence electron left to give once the defect's charge is −1, so at +1 the further holes are on the host's atoms. Only the nearest neighbours are listed, so longer bonds may be left out.", "The remaining notes are on the crystal's structure and ground state.", "The gap in r²SCAN is typically 20 to 30% too narrow, by our tests."], "caution": "Some of these results are doubtful; see the notes after them.", "structure": {"cell": {"a": 15.09, "c": 7.475}, "sites": [["Na", "18e", 0.4624, 0, 0.25], ["B", "18e", 0.1182, 0, 0.25], ["S", "18e", 0.2354, 0, 0.25], ["S", "18e", 0.8764, 0, 0.25]], "relaxed_in": "r²SCAN", "starting_structure": "a measured one from the Crystallography Open Database"}, "values": {"host_band_gap_eV": 3.5, "stable_charges": null, "transition_levels": [{"charges": "+1/-1", "above_valence_band_eV": null, "below_conduction_band_eV": null}]}, "ground_state": {"method": "r²SCAN", "program": "our DFT code", "energy_above_hull_meV_per_atom": 3, "magnetic_order": "none"}, "notes_on_the_results": {"notes": ["VASP then ran HSE06 on four of the defect's structures and on the perfect cell, with the atoms held. Those are the states that were stable in r²SCAN or might become so, and the hybrid hasn't tested any other charge. The valence-band top is the perfect cell's highest level, moved by r²SCAN's step from its k-point to the true top, and the gap of 3.5 eV is HSE06's by our DFT code.", "As the Fermi level rises through the gap, the defect's charge seems to go from +1 to −1. (+1/−1) isn't settled: at a charge of 0, the study in r²SCAN, with self-interaction taken out, traps its hole, and the hybrid binds it less than that study does, and by under 0.6 eV if at all, on a structure from that study. Whatever that state's energy, the charges +1 and −1 cross 0.78 eV above the valence-band top and 2.71 eV below the conduction-band bottom, so the acceptor level is at least that deep. The charge of +1 may not be stable at all, since the state at a charge of 0 may lie lower.", "Counting from the valence-band top, the study from r²SCAN's energies, in the same gap, has (+1/0) unsettled at 0.53 eV; (0/−1) at 0.90 eV. That study's energy at a charge of 0 isn't plain r²SCAN's, whose self-interaction tends to spread a carrier. The trapped hole's energy is taken from its orbital, as calculated in the same structure without that carrier.", "At a charge of −1, it has 3 S at 1.94 to 2.00 Å, where B had 3 S at 1.77 to 1.83 Å. At a charge of +1, it has 4 S at 2.04 to 2.27 Å, where B had 3 S at 1.77 to 1.83 Å, and lies 1.2 Å off the site, and one S atom has moved 1.2 Å away from the defect's site, and two S have formed a bond of 2.11 Å.", "With self-interaction taken out, the study in r²SCAN traps a hole 0.90 eV from the valence-band top, at a charge of 0. Methods can differ by half an eV or more on such a carrier, even on one structure.", "These further numbers aren't settled. A state at a charge of 0 isn't counted, since a carrier is bound less than in r²SCAN with its self-interaction taken out. If it is counted, then by HSE06's own states, at +1, 0 and −1, the metastable (0/−1) lies 0.50 eV above the valence-band top.", "HSE06 often makes so wide a gap too narrow, by a few tenths of an eV or, in the widest, by over 2 eV, so levels may lie further from one edge or both than is given, and one just inside the true gap may be missed."]}, "run_times": {"this_property": ["Our DFT code, r²SCAN single point (24 atoms, 3×3×3 k-mesh): 10 s on 4 vCPUs (Intel Xeon).", "Our DFT code, HSE06 single point with band energies (24 atoms, 3×3×3 k-mesh, bands at 2 k-points): 94 s on 16 vCPUs (Intel Xeon).", "Our DFT code, r²SCAN single point with band energies (24 atoms, 54 k-points, bands at 4 k-points): 15 s on 4 vCPUs (Intel Xeon).", "Our DFT code, r²SCAN DFPT Γ-point phonons, permittivity and Born charges with their ground state (24 atoms, 32 k-points, further k-points of its own for the field's response): 1.8 min on 16 vCPUs (Intel Xeon).", "pydefect, finite-size charge corrections, 18 runs: 2 to 5 s each on 4 vCPUs (AMD EPYC), summing to 57 s.", "Its runs, timed or not, include those on the perfect crystal, and the semilocal search for the defect's structures."]}}